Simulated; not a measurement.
{"formula": "Pt2Si3", "space_group": "Pnma", "property": "relaxed structure and formation energy", "method": {"name": "r²SCAN", "program": "our DFT code", "known_error": "On alloys and other crystals with few anions or none in our tests, it missed measured formation enthalpies by 0.05 eV per atom and volumes by 1.5% on average. Its competing phases and elements may have used any of our builds. Put on one zero, their energies agreed within 0.13 meV per atom in nine of ten, but about one magnetic run in fifty ended in another state."}, "notes": ["A learned potential took the relaxation's first steps, and DFT finished it. No distortion of lower symmetry was looked for, except any that an order of spins or orbitals brings, so the crystal may be unstable against one.", "The values with spin–orbit coupling rest on a further run, with no atom moved. All the others leave it out. In our tests on six compounds, our DFT code and VASP differed by 0.01 eV per atom on average in the coupling's effect on the formation energy.", "The hull is built from a list of measured and predicted phases of these elements, in the same method. Most of those were relaxed by a learned potential and then loosely by DFT, which in a few left the potential's cell as it was.", "In our tests the cohesive energies of 22 transition metals missed by 0.4 eV per atom on average, and a compound carries its elements' errors in proportion.", "The states at the Fermi level are averaged over about 0.1 eV.", "A label such as Pt1 counts that element's sites, in the structure's order.", "The formation energy is relative to fcc Pt and diamond Si."], "structure": {"cell": {"a": 15.877, "b": 3.329, "c": 6.065}, "sites": [["Pt", "4c", 0.0082, 0.25, 0.1981], ["Pt", "4c", 0.3299, 0.25, 0.2079], ["Si", "4c", 0.0686, 0.25, 0.5609], ["Si", "4c", 0.2704, 0.25, 0.8365], ["Si", "4c", 0.3857, 0.25, 0.5894]], "relaxed_in": "r²SCAN", "before_relaxation": {"source": "a guess, made by putting other elements into another crystal's structure, and relaxing or resizing it with learned potentials", "space_group": "Pnma", "cell": {"a": 15.764, "b": 3.37, "c": 6.065}, "sites": [["Pt", "4c", 0.0089, 0.25, 0.1984], ["Pt", "4c", 0.3304, 0.25, 0.2075], ["Si", "4c", 0.0684, 0.25, 0.5604], ["Si", "4c", 0.2703, 0.25, 0.8376], ["Si", "4c", 0.3855, 0.25, 0.5898]]}}, "values": {"formation_energy_eV_per_atom": -0.538, "energy_above_hull_meV_per_atom": 14, "cohesive_energy_eV_per_atom": 5.61, "band_gap_eV": 0.0, "states_at_fermi_level_per_eV_per_atom": 0.19, "unenhanced_sommerfeld_coefficient_mJ_per_K2_per_mol_of_atoms": 0.46, "density_g_per_cm3": 9.83, "volume_Å3_per_atom": 16.03, "magnetic_order": "none", "formation_energy_with_spin_orbit_eV_per_atom": -0.524, "band_gap_with_spin_orbit_eV": 0.0, "states_at_fermi_level_with_spin_orbit_per_eV_per_atom": 0.2, "dimensions_of_bonding": 3, "is_polar": false, "nearest_neighbours_Å": {"Si–Si": 2.37, "Pt–Si": 2.4}, "neighbours": {"Pt1": "6 Si at 2.40 to 2.61 Å and 3 Pt (1 at 2.89 and 2 at 2.93 Å)", "Pt2": "6 Si (2 at 2.43, 1 at 2.44 and 3 at 2.48 Å) and 1 Pt at 2.89 Å", "Si1": "5 Pt (1 at 2.40, 2 at 2.48 and 2 at 2.53 Å) and 2 Si at 2.84 Å", "Si2": "1 Si at 2.37 Å and 3 Pt (2 at 2.43 and 1 at 2.44 Å)", "Si3": "1 Si at 2.37 Å and 4 Pt (2 at 2.46, 1 at 2.48 and 1 at 2.61 Å)"}, "lowest_mixture_of_other_formulas": [{"formula": "PtSi", "space_group": "Pnma", "share_of_atoms": 0.8, "formation_energy_eV_per_atom": -0.69, "structure_is_from": "the Materials Project"}, {"formula": "Si", "share_of_atoms": 0.2}], "energy_above_that_mixture_meV_per_atom": 14}, "notes_on_the_results": {"notes": ["Another structure of this formula, one from the Materials Project in space group P6_3/mmc, lies 3 meV per atom above the crystal, which counts as a tie, and has nearly the same volume.", "The relaxed crystal is itself among the listed phases, one built by analogy with a form of Pt₂Ge₃.", "No lower state came from starting with parallel spins."]}, "run_times": {"relaxation_and_ground_state": ["The learned potential PET-MAD, first guess at the structure, which DFT may not use (20 atoms): 12 s on 4 vCPUs (Intel Xeon).", "Our DFT code, r²SCAN single point, 2 runs (20 atoms): 17 s (30 k-points, spin-polarised) and 20 s (108 k-points, light settings) on 4 vCPUs (AMD EPYC).", "Our DFT code, r²SCAN single point, 3 runs (20 atoms): from 12 s to 14 s (both of those: 108 k-points, spin-polarised, light settings) on 16 vCPUs (AMD EPYC), summing to 39 s.", "Our DFT code, r²SCAN relaxation, 2 runs (20 atoms, 6 steps): 16 s (120 k-points) and 20 s (264 k-points) on 16 vCPUs (AMD EPYC).", "Our DFT code, r²SCAN single point with band energies (20 atoms, 140 k-points, bands at 156 k-points): 17 s on 16 vCPUs (AMD EPYC).", "Our DFT code, r²SCAN single point with density of states (20 atoms, 70 k-points, 560-point k-mesh for the density of states): 18 s on 16 vCPUs (AMD EPYC).", "Our DFT code, r²SCAN+SOC single point with density of states (20 atoms, 70 k-points, 560-point k-mesh for the density of states): 54 s on 16 vCPUs (AMD EPYC).", "Together these used 47 vCPU-minutes."]}}